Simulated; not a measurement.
{"formula": "Ti3Pd3GeSi2", "space_group": "P-62m", "property": "orbital make-up of the electronic states", "method": {"name": "r²SCAN, with Löwdin's projections of the states", "program": "our DFT code", "known_error": "In our tests on 61 crystals, our DFT code and VASP agreed within 0.05 eV on a centre and 1 point on a share nine times in ten, but another choice of orbitals often changes a share by 10 to 60% of itself, and typically moves a centre by 0.1 eV, or by 0.3 for an early metal's d and 0.7 for a metal's p."}, "notes": ["Our DFT code projects the states on free atoms' orbitals, made orthogonal by Löwdin's method, and our own script averages over energy, so counts and shares are approximate.", "A shell's centre is the mean energy of the middle 80% of its filled states, over all its element's atoms, and its marks are the means around their 10% and 90% points. Its count includes its share of the bonds, so a formally empty shell has one too.", "Energies are from the Fermi level, and states are counted down to −12 eV, or −17 for Ti 3d, Ge 4s, Ge 4p and Si 3p. A shell may have gaps between its marks, so its centre is a mean and needn't be a level. Weight in a distant band can pull a mark far out, and the centre too.", "Densities of states are of both spins, and are converged to about 5%, except beside narrow peaks and in dips. Those at the Fermi level are averaged over about 0.1 eV, so beside a steep edge they take in its tail.", "The rest of the states lies in shells that aren't named, such as most elements' outer s, or in no orbital, as between the atoms. Most metals' empty p shells aren't projected on, so their neighbours' counts and shares take in part of that weight."], "values": {"filled_shells": {"Ti 3d": {"electrons_per_atom": 2.9, "centre_eV": -1.84, "lower_mark_eV": -5.4, "upper_mark_eV": -0.2}, "Pd 4d": {"electrons_per_atom": 9.2, "centre_eV": -4.1, "lower_mark_eV": -5.7, "upper_mark_eV": -2.0}, "Ge 4s": {"electrons_per_atom": 1.4, "centre_eV": -9.36, "lower_mark_eV": -10.7, "upper_mark_eV": -2.8}, "Ge 4p": {"electrons_per_atom": 3.2, "centre_eV": -3.59, "lower_mark_eV": -6.1, "upper_mark_eV": -0.6}, "Si 3p": {"electrons_per_atom": 3.2, "centre_eV": -3.45, "lower_mark_eV": -5.9, "upper_mark_eV": -0.9}}, "states_at_the_fermi_level_per_eV_per_atom": 0.53, "mean_states_per_eV_per_atom_in_ranges_from_the_fermi_level": {"−1.5 to 0 eV": 0.64, "−0.3 to 0 eV": 0.66, "0 to 0.3 eV": 0.36, "0 to 1.5 eV": 0.86}, "shares_at_the_fermi_level_percent": {"Ti 3d": 67, "Pd 4d": 15, "Ge 4p": 8, "Si 3p": 5, "the rest": 4}, "states_at_the_fermi_level_per_eV_per_atom_of_its_element": {"Ti 3d": 1.07, "Pd 4d": 0.25, "Ge 4s": 0.007, "Ge 4p": 0.4, "Si 3p": 0.12}}, "structure": {"cell": {"a": 6.443, "c": 3.775}, "sites": [["Ti", "3f", 0.4178, 0, 0], ["Pd", "3g", 0.7361, 0, 0.5], ["Ge", "1a", 0, 0, 0], ["Si", "2d", "1/3", "2/3", 0.5]], "relaxed_in": "r²SCAN", "starting_structure": "a calculated one from the Open Quantum Materials Database"}, "ground_state": {"method": "r²SCAN", "program": "our DFT code", "energy_above_hull_meV_per_atom": 43, "magnetic_order": "none"}, "notes_on_the_results": {"notes": ["Within 1.5 eV of the Fermi level the density of states, per eV and atom and averaged over about 0.1 eV, is highest (1.37) at +0.65 eV. It stays above half of that from +0.48 to +1.48 eV. Within 1.5 eV of the Fermi level it is lowest (0.33) at +0.15 eV."]}, "run_times": {"this_property": ["Our DFT code, r²SCAN single point with density of states (9 atoms, 490 k-points, 2,448-point k-mesh for the density of states): 23 s on 16 vCPUs (AMD EPYC)."]}}